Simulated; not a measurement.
{"material": "amorphous Ge₂₀In₂₀Te₆₀", "nominal_atomic_percent": {"Ge": 20.0, "In": 20.0, "Te": 60.0}, "how_its_cells_were_made": "A learned potential (a NEP) cooled 6 melts of about 100 atoms (starting temperature 1200 K) at 0.7 to 2.1 K/ps, under 0.3 GPa, and another, PET-MAD, annealed them. VASP, in r²SCAN+rVV10 without spin, then relaxed each glass's atoms and volume at 0 K. The melts were cooled under a load, which was chosen to bring six trial glasses near their measured densities. So fast a quench leaves more disorder than a real glass has, and the composition may really crystallise or unmix.", "cell": "Number 2 of 6. One cell's values scatter about the glass's.", "atoms_in_the_cell": {"Ge": 20, "In": 20, "Te": 60}, "structure": {"method": "A learned potential's quench, last relaxed in r²SCAN+rVV10 by our DFT code.", "cubic_cell_side_angstrom": 14.969, "positions_angstrom": {"Ge": [[0.25, 13.31, 0.13], [5.02, 1.33, 6.76], [0.9, 11.52, 8.37], [5.47, 11.79, 12.53], [0.27, 2.97, 1.67], [4.2, 5.84, 6.06], [11.99, 0.37, 6.47], [10.17, 5.7, 0.64], [0.92, 13.98, 2.43], [9.89, 8.31, 0.99], [0.61, 7.73, 12.1], [6.27, 7.31, 5.33], [1.86, 2.38, 9.75], [8.04, 14.76, 14.13], [13.93, 10.42, 1.38], [8.02, 12.3, 14.69], [7.37, 10.65, 3.19], [6.95, 5.69, 14.31], [6.58, 9.24, 10.99], [10.53, 0.59, 8.53]], "In": [[13.73, 6.68, 0.62], [12.65, 9.62, 9.68], [11.86, 12.83, 12.88], [8.19, 12.89, 10.48], [12.82, 6.97, 4.12], [4.79, 5.2, 10.82], [3.2, 8.32, 8.95], [13.49, 3.83, 12.65], [4.43, 13.72, 0.69], [3.63, 2.85, 3.33], [4.54, 0.58, 11.44], [9.16, 12.52, 5.89], [10.38, 6.7, 7.93], [12.84, 3.79, 7.94], [13.3, 12.17, 5.4], [7.48, 0.58, 3.25], [10.82, 7.32, 12.17], [4.47, 7.37, 2.01], [8.19, 3.62, 7.63], [3.72, 10.15, 5.32]], "Te": [[2.43, 1.95, 5.9], [14.0, 10.02, 7.16], [4.39, 9.36, 12.58], [6.31, 9.72, 6.47], [0.14, 7.9, 2.72], [10.36, 4.23, 9.42], [1.85, 4.07, 7.67], [13.09, 6.51, 6.93], [7.45, 0.48, 11.59], [5.82, 11.21, 0.74], [7.15, 7.64, 2.84], [3.4, 13.92, 3.27], [10.34, 0.88, 14.68], [0.53, 5.47, 13.79], [6.72, 13.22, 4.65], [9.32, 9.72, 5.3], [6.2, 0.95, 0.59], [12.12, 8.73, 14.36], [2.65, 2.07, 0.86], [14.13, 2.39, 10.19], [2.19, 10.44, 10.38], [8.48, 0.97, 6.86], [8.58, 5.89, 5.89], [2.56, 12.42, 6.52], [13.71, 1.77, 14.63], [9.56, 11.51, 1.67], [14.5, 0.96, 3.39], [5.78, 11.71, 9.74], [1.08, 10.92, 14.61], [5.82, 7.34, 9.13], [5.65, 3.18, 8.75], [9.89, 8.85, 9.68], [14.28, 13.4, 9.32], [0.57, 0.15, 13.22], [6.17, 2.77, 4.49], [12.67, 12.98, 0.65], [0.31, 11.63, 3.49], [2.04, 6.13, 10.34], [2.97, 5.57, 3.66], [12.18, 4.85, 2.18], [10.77, 4.58, 13.13], [10.24, 12.82, 8.55], [3.04, 2.95, 12.06], [13.8, 11.25, 11.62], [8.22, 8.02, 13.77], [13.4, 7.0, 10.61], [11.21, 0.34, 11.89], [12.23, 2.75, 5.45], [9.93, 1.65, 2.62], [4.4, 5.98, 14.57], [3.44, 9.94, 2.54], [3.02, 0.12, 9.07], [3.36, 13.45, 13.02], [8.13, 4.17, 1.18], [2.34, 7.86, 6.35], [9.38, 11.34, 12.6], [14.53, 14.52, 6.67], [11.21, 13.78, 4.39], [11.74, 9.55, 3.85], [7.12, 4.33, 12.12]]}}, "density": {"method": "The volume that VASP's r²SCAN+rVV10 gave after the learned potential's quench.", "known_error": "It was about 4% under the measured density in 32 chalcogenide glasses and films.", "g_per_cm3": 5.65}, "thermal_conductivity": {"method": "Calculated by the harmonic theory of Allen and Feldman, in r²SCAN+rVV10 without spin, by our plane-wave PAW DFT code. That relaxed the cell's atoms again at its volume, to 0.003 eV/Å, and found its force constants by perturbation theory, at 300 eV and Γ. They were interpolated to 4×4×4 wavevectors, with the long-ranged forces of the Born charges. A mode's diffusivity sums its couplings to the others by the heat flux, and we gave that sum's delta function a Gaussian's standard deviation of 0.31 meV, which is four spacings of the lower half of the modes. The modes have Bose–Einstein statistics, and the structure is frozen at every temperature. Anharmonicity, the long free paths of sound waves, any electrons' heat and a film's interfaces are left out.", "known_error": "It usually reads low, and it failed its check on changes. For about 35 chalcogenide glasses and films at room temperature, it gave a median of about 0.75 of the measured value, and 0.6 to 1.15 for eight in ten. Most bulk selenides read about 0.7, as did Ge₂Sb₂Te₅, the best-measured film, while one laboratory's films and two Te-rich glasses mostly read high. It followed the changes among bulk Ge–Ga–Se glasses, but among like tellurides it did worse than assuming none. Other temperatures are unchecked, and many such glasses soften or crystallise below 600 K.", "at_300_k_w_per_m_k": 0.138, "along_x_y_and_z_at_300_k_w_per_m_k": [0.138, 0.127, 0.15], "by_temperature_w_per_m_k": {"100 K": 0.129, "150 K": 0.135, "200 K": 0.137, "250 K": 0.138, "300 K": 0.138, "400 K": 0.139, "500 K": 0.139, "600 K": 0.139}}, "dielectric_response": {"method": "Perturbation theory in r²SCAN+rVV10 by our DFT code, on one shifted k-point, with the ions' part from the harmonic modes at Γ. One soft mode can dominate that part in a cell.", "known_error": "These weren't checked against measurements, and defect levels in a quenched cell's gap can inflate them. In 99 chalcogenide cells the electronic constant was a median 6% above that of a method in VASP, and the static one 9%. In this cell, the program warned that the k-points may be too few for this response.", "electronic_dielectric_constant": 15.2, "static_dielectric_constant": 26.3, "mean_born_charges_e": {"Ge": 2.02, "In": 3.0, "Te": -1.67}}, "notes_on_the_results": {"remarks": ["2 of the 6 melts showed Bragg peaks at first, and ended amorphous only when cooled again, faster."]}, "run_times": ["r²SCAN+rVV10 relaxation, perturbation theory with a field and Allen–Feldman sums in our DFT code (100 atoms): 3,323 s on 16 vCPUs (AMD EPYC)."]}